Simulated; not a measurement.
{"formula": "Cu4VCl6F", "space_group": "Cm", "property": "Bader charges", "method": {"name": "r²SCAN+U (U = 1 eV on V), with Bader's analysis of the density", "program": "our DFT code", "known_error": "In our tests on over 100 crystals, our DFT code's and VASP's mean charges of an element differed by 0.01 e in the median, and by about 0.3 e at most, in perchlorates, where our DFT code's match a calculation with all the electrons."}, "notes": ["A Bader charge is not an oxidation state: in a salt it's usually smaller, and in an alloy it also counts how the atoms share the space.", "Our own script averages the atoms' charges, and gives any maximum of the density on a bond between two like atoms of a non-metal or metalloid to those atoms.", "Electrons between the atoms, as in an electride, count as an atom's unless the density has a maximum there.", "The remaining notes are on the crystal's structure and ground state.", "r²SCAN binds monovalent Cu in halides too weakly against divalent Cu and the metal, by 0.3 to 0.5 eV for each Cu atom in our tests against measurement. So it makes the real CuCl, CuBr and CuI unstable, and halides with less Cu too stable.", "r²SCAN+U can choose the wrong magnetic order, or give one to a crystal that really has none.", "With a U, an order of the d orbitals can distort a crystal far more than it really does."], "caution": "The crystal's structure or ground state is in some doubt; see the notes after the results.", "values": {"mean_charges_e": {"Cu": 0.78, "V": 1.55, "Cl": -0.65, "F": -0.78}, "mean_basin_volumes_Å3": {"Cu": 13.9, "V": 10.7, "Cl": 26.8, "F": 12.8}}, "structure": {"cell": {"a": 11.949, "b": 7.324, "c": 12.101, "beta": 106.68}, "sites": [["Cu", "2a", 0, 0, 0], ["Cu", "2a", 0.2447, 0, 0.2134], ["Cu", "2a", 0.4969, 0, 0.4992], ["Cu", "2a", 0.7429, 0, 0.7145], ["Cu", "4b", 0.0132, 0.2535, 0.752], ["Cu", "4b", 0.016, 0.2479, 0.2514], ["V", "2a", 0.1926, 0, 0.5563], ["V", "2a", 0.6954, 0, 0.0561], ["Cl", "2a", 0.1097, 0, 0.719], ["Cl", "2a", 0.2984, 0, 0.412], ["Cl", "2a", 0.6125, 0, 0.2188], ["Cl", "2a", 0.8011, 0, 0.9122], ["Cl", "4b", 0.0517, 0.2259, 0.4477], ["Cl", "4b", 0.0544, 0.2739, 0.9479], ["Cl", "4b", 0.3217, 0.2519, 0.6506], ["Cl", "4b", 0.3238, 0.2482, 0.1511], ["F", "2a", 0.065, 0, 0.1834], ["F", "2a", 0.5639, 0, 0.6837]], "relaxed_in": "r²SCAN+U (U = 1 eV on V)", "starting_structure": "a calculated one, made by putting other elements into a structure from the Materials Project or the Crystallography Open Database and relaxing it with the learned potential PET-OMat"}, "ground_state": {"method": "r²SCAN+U", "program": "our DFT code", "energy_above_hull_meV_per_atom": 130, "magnetic_order": "antiferromagnetic"}, "notes_on_the_results": {"notes": ["The basins leave out 5% of the cell, where the density is under 0.001 electrons per bohr³.", "The remaining notes are on the crystal's structure and ground state.", "The crystal's relaxation began in space group F-43m with 12 atoms in the primitive cell, and didn't keep that symmetry.", "Against the structure on which the magnetic orders were first compared, the lowest one's relaxation strains the crystal by up to 5.1% and shifts atoms by up to 0.60 Å.", "The ground state's Fermi level lies about 0.1 eV below a gap of about 1.9 eV, with 4 holes between them for every 48 atoms.", "The crystal comes out as a metal with its U, which suits insulators: a U favours moments, and an order of charges or orbitals that would open a gap can be missed."]}, "run_times": {"this_property": ["Our DFT code, r²SCAN+U single point with Bader charges (48 atoms, 128 k-points, spin-polarised): 9.9 min on 32 vCPUs (Intel Xeon)."]}}